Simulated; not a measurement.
{"formula": "LaTe3", "space_group": "Cmcm", "property": "sound speeds, the Debye temperature, and rough estimates of the thermal conductivity", "method": {"name": "Christoffel's equation for sound, starting from the crystal as relaxed in revPBE", "program": "dft", "in_general": "The elastic constants, from strained cells in the ground state's own method, give the speeds and the Debye temperature. Cahill's model gives the conductivity of a glass, and Slack's formula a rough one for the crystal, with no scattering calculated and the anharmonicity guessed from Poisson's ratio. In our test on 51 measured crystals, with r²SCAN's elastic constants, Slack's was typically off by a factor of 2.6, either way. The ground state's own program gives the stresses. Our own scripts fit the elastic constants to them, and apply the published formulas."}, "caution": "Some of these results are doubtful; see the notes after them.", "structure": {"cell": {"a": 4.467, "b": 32.964, "c": 4.46}, "sites": [["La", "4c", 0, 0.1841, 0.25], ["Te", "4c", 0, 0.2874, 0.25], ["Te", "4c", 0, 0.604, 0.25], ["Te", "4c", 0, 0.8963, 0.25]], "relaxed_in": "revPBE", "starting_structure": "a calculated one from the Materials Project"}, "values": {"longitudinal_sound_speed_of_a_polycrystal_in_km/s": null, "shear_sound_speed_of_a_polycrystal_in_km/s": null, "Debye_mean_of_the_sound_speeds_in_km/s": null, "highest_sound_speed_in_any_direction_in_km/s": null, "lowest_sound_speed_in_any_direction_in_km/s": null, "acoustic_impedance_of_a_polycrystal_in_MRayl": null, "Debye_temperature_from_the_elastic_constants_in_K": null, "least_lattice_thermal_conductivity_at_300_K_by_Cahill's_model_in_W/(m_K)": null, "lattice_thermal_conductivity_at_300_K_by_Slack's_formula_in_W/(m_K)": null}, "notes_on_the_results": {"notes": ["Sound, from the elastic constants by the DFT code's revPBE: there are no speeds to give.", "Elastic constants in GPa (atoms relaxed under strains of about 2%, x along a and y in the plane of a and b): C₁₁ = 66.4, C₁₂ = 0.2, C₁₃ = 36.3, C₂₂ = 0.4, C₂₃ = 0.2, C₃₃ = 66.3, C₄₄ = −0.1, C₅₅ = 34.8, C₆₆ = 0.0.", "No moduli are given, since the strain ε₆ costs too little to tell whether the crystal is mechanically stable.", "A strain moves atoms by up to 0.15 Å, so a constant may depend on the strain's size."], "on_the_method": {"caveats": ["Its layers, chains or molecules are all but unbound in this functional, so its volume probably depends on where the relaxation stopped."]}}, "run_times": {"this_calculation": ["revPBE relaxation in a fixed cell for the elastic constants, 7 runs (8 atoms, 15×15×15 k-mesh): from 90 s (3 steps) to 7.8 min (4 steps) on 16 vCPUs, summing to 34 min.", "revPBE single point for the elastic constants (8 atoms, 15×15×15 k-mesh): 31 s on 16 vCPUs (AMD EPYC).", "Together these used 9.2 vCPU-hours."]}}